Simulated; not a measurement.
{"formula": "Cu4HgF12", "space_group": "Immm", "property": "orbital make-up of the electronic states", "method": {"name": "r²SCAN, with Löwdin's projections of the states", "program": "our DFT code", "known_error": "In our tests on 61 crystals, our DFT code and VASP agreed within 0.05 eV on a centre and 1 point on a share nine times in ten, but another choice of orbitals often changes a share by 10 to 60% of itself, and typically moves a centre by 0.1 eV, or by 0.3 for an early metal's d and 0.7 for a metal's p."}, "notes": ["Our DFT code projects the states on free atoms' orbitals, made orthogonal by Löwdin's method, and our own script averages over energy, so counts and shares are approximate.", "A shell's centre is the mean energy of the middle 80% of its filled states, over all its element's atoms, and its marks are the means around their 10% and 90% points. Its count includes its share of the bonds, so a formally empty shell has one too.", "What a shell has below the lowest energy that is counted, as in the 2s bands of N, O and F, is left out, so its count can be short.", "Energies are from the Fermi level, and states are counted down to −12 eV, or −17 for Hg 5d. A shell may have gaps between its marks, so its centre is a mean and needn't be a level. Weight in a distant band can pull a mark far out, and the centre too.", "Densities of states are of both spins, and are converged to about 5%, except beside narrow peaks and in dips. Those at the Fermi level are averaged over about 0.1 eV, so beside a steep edge they take in its tail.", "The rest of the states lies in shells that aren't named, such as most elements' outer s, or in no orbital, as between the atoms. Most metals' empty p shells aren't projected on, so their neighbours' counts and shares take in part of that weight.", "These states are calculated without spin–orbit coupling, which would split Hg 5d.", "The remaining notes are on the crystal's structure and ground state.", "Without a U, r²SCAN can turn an insulating oxide or halide with moments into a metal.", "r²SCAN can give a metal moments that are too large, or that the real one lacks, and can choose the wrong order."], "values": {"filled_shells": {"Cu 3d": {"electrons_per_atom": 8.9, "centre_eV": -3.51, "lower_mark_eV": -6.2, "upper_mark_eV": -1.7}, "Hg 5d": {"electrons_per_atom": 9.9, "centre_eV": -5.13, "lower_mark_eV": -6.4, "upper_mark_eV": -2.6}, "F 2p": {"electrons_per_atom": 5.7, "centre_eV": -3.95, "lower_mark_eV": -6.5, "upper_mark_eV": -2.0}}, "states_at_the_fermi_level_per_eV_per_atom": 0.092, "mean_states_per_eV_per_atom_in_ranges_from_the_fermi_level": {"−1.5 to 0 eV": 0.14, "−0.3 to 0 eV": 0.095, "0 to 0.3 eV": 0.12, "0 to 1.5 eV": 0.24}, "shares_at_the_fermi_level_percent": {"Cu 3d": 66, "F 2p": 31, "the rest": 3}, "states_at_the_fermi_level_per_eV_per_atom_of_its_element": {"Cu 3d": 0.26, "Hg 5d": 0.003, "F 2p": 0.04}}, "structure": {"cell": {"a": 7.361, "b": 7.502, "c": 7.92}, "sites": [["Cu", "8k", 0.25, 0.25, 0.25], ["Hg", "2a", 0, 0, 0], ["F", "8l", 0, 0.2955, 0.2734], ["F", "8m", 0.1968, 0, 0.258], ["F", "8n", 0.212, 0.2304, 0]], "relaxed_in": "r²SCAN", "starting_structure": "a calculated one from the Alexandria database"}, "ground_state": {"method": "r²SCAN", "program": "our DFT code", "energy_above_hull_meV_per_atom": 3, "magnetic_order": "antiferromagnetic"}, "notes_on_the_results": {"notes": ["Within 1.5 eV of the Fermi level the density of states, per eV and atom and averaged over about 0.1 eV, is highest (0.61) at +0.60 eV. It stays above half of that from +0.38 to +0.93 eV. Within 1.5 eV of the Fermi level it is lowest (0.000) at the upper end of that range.", "The remaining notes are on the crystal's structure and ground state.", "The crystal's relaxation began in space group I4/mmm with 17 atoms in the primitive cell, and didn't keep that symmetry."]}, "run_times": {"this_property": ["Our DFT code, r²SCAN single point with density of states (17 atoms, 7×7×7 k-mesh, 13×13×13 k-mesh for the density of states, spin-polarised): 4.8 min on 16 vCPUs (Intel Xeon)."]}}